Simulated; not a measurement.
{"formula": "Rb2KAmCl6", "space_group": "R-3m", "property": "electric field gradients and quadrupole couplings", "method": {"name": "r²SCAN+rVV10", "program": "dft", "known_error": "In our tests on 74 crystals, none a known magnet or with a U, 83 quadrupole couplings lay typically 10% from the measured ones, but small ones can be far off, and in four salts with nearly degenerate d orbitals Fe's Mössbauer splittings were mostly 1.6 to 3 times too large."}, "notes": ["The gradients are for atoms at rest. Vzz is the tensor's principal value of largest size. A coupling is the size of eQVzz/h, for the isotope's tabulated quadrupole moment Q (Stone, IAEA, INDC(NDS)-0833, 2021).", "Spin–orbit coupling is left out, which can move the gradients at and beside Am. In our tests it moved some heavy elements' by next to nothing, and Bi's in Bi₂Se₃ by over half.", "The gradients are those of the magnetic state, whose order, uneven filling of the orbitals or slight distortion can give a site a gradient or an asymmetry that the structure's symmetry forbids. Where it makes a site's atoms differ, the largest is given. An NQR line leaves out the hyperfine field of that order, which would split it.", "The remaining notes are on the crystal's structure and ground state.", "Nearly all the compounds of Am from which the hull is built are copies of like elements' compounds, so a missing competing phase is likelier than usual.", "A partly filled 5f shell has several states in r²SCAN, and a calculation can end in one that is up to 0.1 eV per atom above the lowest, with another gap and another ranking of the magnetic orders. An order of the 5f electrons can distort a crystal far more here than it really does: in our tests it strained a cubic one by 3.5%. In our tests against measurement, r²SCAN bound trivalent americium too weakly, by about 0.8 eV for each Am atom, and tetravalent by 0.4. So it can make americium divalent where it really isn't.", "The ground state's moments on americium are the spins alone, without the orbital moments that spin–orbit coupling brings. In trivalent americium, the usual kind, the orbital moment cancels the spin, so americium may really have no moment.", "r²SCAN puts the filled 5f levels of americium too high and the empty ones too low, so the real gap may be much wider than r²SCAN's, as it was by 1.5 to 2 eV in our tests of three dioxides.", "With spin–orbit coupling a gap in r²SCAN+rVV10 is usually too narrow, so it needn't be nearer the real one than the gap without.", "r²SCAN+rVV10 can choose the wrong magnetic order, or give one to a crystal that really has none."], "caution": "The crystal's structure or ground state is in some doubt; see the notes after the results.", "structure": {"cell": {"a": 7.643, "c": 21.355}, "sites": [["Rb", "6c", 0, 0, 0.2181], ["K", "3a", 0, 0, 0], ["Am", "3b", 0, 0, 0.5], ["Cl", "18h", 0.1638, 0.8362, 0.0971]], "relaxed_in": "r²SCAN+rVV10", "starting_structure": "a guess, made by putting other elements into another crystal's structure, with its cell estimated from like compounds, by learned potentials and a fit to DFT's volumes"}, "values": {"sites": {"Rb": {"Vzz_1e21_V_per_m2": -0.196, "asymmetry": 0.0, "isotope": "87Rb", "quadrupole_coupling_size_MHz": 0.633, "highest_NQR_line_MHz": 0.317}, "K": {"Vzz_1e21_V_per_m2": -1.72, "asymmetry": 0.0, "isotope": "39K", "quadrupole_coupling_size_MHz": 2.51, "highest_NQR_line_MHz": 1.26}, "Am": {"Vzz_1e21_V_per_m2": null}, "Cl": {"Vzz_1e21_V_per_m2": 2.41, "asymmetry": 0.32, "Vzz_axis": "towards a neighbouring K", "isotope": "35Cl", "quadrupole_coupling_size_MHz": 4.76, "highest_NQR_line_MHz": 2.42}}}, "ground_state": {"method": "r²SCAN+rVV10", "program": "dft", "energy_above_hull_meV_per_atom": 83, "magnetic_order": "ferromagnetic", "kind_of_order_is_decided_in_this_method": false}, "notes_on_the_results": {"notes": ["In 10²¹ V/m², Vzz comes out as +6.89 (asymmetry 0.00) at Am. That isn't given as a value, since the f shell may be partly filled, and this calculation can't be relied on for which of its orbitals are filled.", "By Löwdin's projections, Cl's p orbital along the axis of Vzz holds 1.82 electrons, and the two across it 1.88 each on average. These counts move charge from anions to cations, so they compare only between sites with like neighbours, and to about 0.03 electron. In our tests an imbalance of under 0.2 electron followed the gradient poorly.", "The remaining notes are on the crystal's structure and ground state.", "The crystal's relaxation began in space group Fm-3m with 10 atoms in the primitive cell, and didn't keep that symmetry.", "The magnetic order is undecided, since the lowest states are too close to rank with confidence. The spins lie 7.6 Å or more apart and hardly couple, so they would be paramagnetic at all but the lowest temperatures."]}, "run_times": {"this_property": ["r²SCAN+rVV10 single point with electric field gradients (10 atoms, 100 k-points, spin-polarised): 2.2 min on 4 vCPUs (Intel Xeon).", "r²SCAN+rVV10 single point (10 atoms, 100 k-points, spin-polarised): 2.0 min on 4 vCPUs (Intel Xeon).", "Together these used 17 vCPU-minutes."]}}